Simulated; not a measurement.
{"formula": "CaCuZnSn2", "space_group": "I-4m2", "property": "relaxed structure and formation energy", "method": {"name": "r²SCAN", "program": "dft", "known_error": "On alloys and other crystals with few anions or none in our tests, it missed measured formation enthalpies by 0.05 eV per atom and volumes by 1.5% on average. Its competing phases and elements may have used any of our builds. Put on one zero, their energies agreed within 0.13 meV per atom in nine of ten, but about one magnetic run in fifty ended in another state."}, "notes": ["A learned potential took the relaxation's first steps, and DFT finished it. No distortion of lower symmetry was looked for, except any that an order of spins or orbitals brings, so the crystal may be unstable against one.", "The values with spin–orbit coupling rest on a further run, with no atom moved. All the others leave it out.", "The hull is built from a list of measured and predicted phases of these elements, in the same method. Most of those were relaxed by a learned potential and then loosely by DFT, which in a few left the potential's cell as it was.", "In our tests the cohesive energies of 22 transition metals missed by 0.4 eV per atom on average, and a compound carries its elements' errors in proportion.", "The states at the Fermi level are averaged over about 0.1 eV.", "The formation energy is relative to fcc Ca, fcc Cu, hcp Zn and grey Sn.", "Our list of phases has no other structure of this formula, so none was compared.", "r²SCAN puts grey tin, the reference for Sn, about 0.1 eV per atom too far below white tin, the metal (against the real difference in Mehl et al., arXiv:2010.07168). So a metal's formation energy can be about 0.1 eV too high for each Sn atom, as our fit to measured intermetallics also finds, with a wide scatter. That changes its energy above the hull only where elemental Sn is a competing phase."], "structure": {"cell": {"a": 4.386, "c": 11.561}, "sites": [["Ca", "2a", 0, 0, 0], ["Cu", "2c", 0, 0.5, 0.25], ["Zn", "2d", 0, 0.5, 0.75], ["Sn", "4e", 0, 0, 0.3784]], "relaxed_in": "r²SCAN", "before_relaxation": {"source": "a calculated one from the Alexandria database", "space_group": "I-4m2", "cell": {"a": 4.439, "c": 11.639}, "sites": [["Ca", "2a", 0, 0, 0], ["Cu", "2c", 0, 0.5, 0.25], ["Zn", "2d", 0, 0.5, 0.75], ["Sn", "4e", 0, 0, 0.3781]]}}, "values": {"formation_energy_eV_per_atom": -0.304, "energy_above_hull_meV_per_atom": 69, "cohesive_energy_eV_per_atom": 3.1, "band_gap_eV": 0.0, "states_at_fermi_level_per_eV_per_atom": 0.2, "unenhanced_sommerfeld_coefficient_mJ_per_K2_per_mol_of_atoms": 0.46, "density_g_per_cm3": 6.07, "volume_Å3_per_atom": 22.24, "magnetic_order": "none", "formation_energy_with_spin_orbit_eV_per_atom": -0.305, "band_gap_with_spin_orbit_eV": 0.0, "states_at_fermi_level_with_spin_orbit_per_eV_per_atom": 0.2, "dimensions_of_bonding": 3, "is_polar": false, "nearest_neighbours_Å": {"Cu–Sn": 2.65, "Zn–Sn": 2.65, "Ca–Sn": 3.41}, "neighbours": {"Ca": "8 Sn at 3.41 Å, 4 Cu at 3.63 Å and 4 Zn at 3.63 Å", "Cu": "4 Sn at 2.65 Å, 4 Zn at 3.10 Å and 4 Ca at 3.63 Å", "Zn": "4 Sn at 2.65 Å, 4 Cu at 3.10 Å and 4 Ca at 3.63 Å", "Sn": "2 Cu at 2.65 Å, 2 Zn at 2.65 Å, 1 Sn at 2.81 Å and 4 Ca at 3.41 Å"}, "lowest_mixture_of_other_formulas": [{"formula": "CaSn2", "space_group": "R-3m", "share_of_atoms": 0.6, "formation_energy_eV_per_atom": -0.548, "structure_is_by_analogy": true}, {"formula": "Cu5Zn8", "space_group": "I-43m", "share_of_atoms": 0.274, "formation_energy_eV_per_atom": -0.126, "structure_is_from": "the Materials Project"}, {"formula": "Cu3Zn", "space_group": "Pm-3m", "share_of_atoms": 0.126, "formation_energy_eV_per_atom": -0.076, "structure_is_by_analogy": true}], "energy_above_that_mixture_meV_per_atom": 69}, "notes_on_the_results": {"notes": ["No lower state came from starting with parallel spins."]}, "run_times": {"relaxation_and_ground_state": ["The learned potential PET-MAD, first guess at the structure, which DFT may not use (5 atoms): 16 s on 4 vCPUs (AMD EPYC).", "r²SCAN single point, 5 runs (5 atoms): from 5 s (288 k-points, light settings) to 10 s (864 k-points) on 4 vCPUs (AMD EPYC), summing to 39 s.", "r²SCAN relaxation (5 atoms, 400 k-points, 5 steps): 13 s on 4 vCPUs (AMD EPYC).", "r²SCAN single point with band energies (5 atoms, 400 k-points, bands at 184 k-points): 16 s on 4 vCPUs (AMD EPYC).", "r²SCAN single point with density of states (5 atoms, 243 k-points, 1,944-point k-mesh for the density of states): 15 s on 4 vCPUs (AMD EPYC).", "r²SCAN+SOC single point with density of states (5 atoms, 243 k-points, 1,944-point k-mesh for the density of states): 15 s on 16 vCPUs (AMD EPYC).", "Together these used 11 vCPU-minutes."]}}